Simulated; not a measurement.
{"formula": "Mn8PoO16", "space_group": "P-1", "property": "orbital make-up of the electronic states", "method": {"name": "r²SCAN+U (U = 1.7 eV on Mn), with Löwdin's projections of the states", "program": "our DFT code", "known_error": "In our tests on eleven compounds of Cr to Ni, VASP's U, which acts on other orbitals than our DFT code's, gave the d states 1 to 9 points more of the valence edge, in one made the lowest empty state another band's, and moved the d states' centre up by up to 0.4 eV and the anion's p down by up to 0.6 in the five where those were compared, while another choice of orbitals often changes a share by 10 to 60% of itself."}, "notes": ["Our DFT code projects the states on free atoms' orbitals, made orthogonal by Löwdin's method, and our own script averages over energy, so counts and shares are approximate.", "A shell's centre is the mean energy of the middle 80% of its filled states, over all its element's atoms, and its marks are the means around their 10% and 90% points. Its count includes its share of the bonds, so a formally empty shell has one too.", "What a shell has below the lowest energy that is counted, as in the 2s bands of N, O and F, is left out, so its count can be short.", "Energies are from the Fermi level, and states are counted down to −12 eV. A shell may have gaps between its marks, so its centre is a mean and needn't be a level. Weight in a distant band can pull a mark far out, and the centre too.", "The U lowers the filled states of the shell that it acts on and raises the empty ones, so these figures depend on its size.", "Densities of states are of both spins, and are converged to about 5%, except beside narrow peaks and in dips. Those at the Fermi level are averaged over about 0.1 eV, so beside a steep edge they take in its tail.", "The rest of the states lies in shells that aren't named, such as most elements' outer s, or in no orbital, as between the atoms. Most metals' empty p shells aren't projected on, so their neighbours' counts and shares take in part of that weight.", "These states are calculated without spin–orbit coupling, which would split Po 6p.", "The remaining notes are on the crystal's structure and ground state.", "Nearly all the compounds of Po from which the hull is built are copies of like elements' compounds, so a missing competing phase is likelier than usual.", "r²SCAN+U can choose the wrong magnetic order, or give one to a crystal that really has none."], "caution": "The crystal's structure or ground state is in some doubt; see the notes after the results.", "structure": {"cell": {"a": 5.856, "b": 7.059, "c": 7.071, "alpha": 86.6, "beta": 77.58, "gamma": 77.94}, "sites": [["Mn", "2i", 0.0846, 0.4823, 0.1871], ["Mn", "2i", 0.1808, 0.8144, 0.48], ["Mn", "2i", 0.3256, 0.1827, 0.5215], ["Mn", "2i", 0.4183, 0.5183, 0.8198], ["Po", "1a", 0, 0, 0], ["O", "2i", 0.0712, 0.0495, 0.662], ["O", "2i", 0.0819, 0.2912, 0.385], ["O", "2i", 0.0966, 0.6593, 0.9573], ["O", "2i", 0.2303, 0.3822, 0.7093], ["O", "2i", 0.276, 0.6189, 0.2932], ["O", "2i", 0.3942, 0.3609, 0.0515], ["O", "2i", 0.4198, 0.9562, 0.3614], ["O", "2i", 0.4215, 0.7079, 0.6214]], "relaxed_in": "r²SCAN+U (U = 1.7 eV on Mn)", "starting_structure": "a guess, made by putting other elements into another crystal's structure, with its cell estimated from like compounds, by learned potentials and a fit to DFT's volumes"}, "values": {"filled_shells": {"Mn 3d": {"electrons_per_atom": 4.8, "centre_eV": -5.2, "lower_mark_eV": -7.4, "upper_mark_eV": -2.4}, "Po 6p": {"electrons_per_atom": 2.6, "centre_eV": -2.44, "lower_mark_eV": -6.9, "upper_mark_eV": -0.3}, "O 2p": {"electrons_per_atom": 4.9, "centre_eV": -4.57, "lower_mark_eV": -7.0, "upper_mark_eV": -2.2}}, "states_at_the_fermi_level_per_eV_per_atom": 0.15, "mean_states_per_eV_per_atom_in_ranges_from_the_fermi_level": {"−1.5 to 0 eV": 0.11, "−0.3 to 0 eV": 0.16, "0 to 0.3 eV": 0.2, "0 to 1.5 eV": 0.29}, "shares_at_the_fermi_level_percent": {"Mn 3d": 45, "O 2p": 33, "Po 6p": 15, "the rest": 7}, "states_at_the_fermi_level_per_eV_per_atom_of_its_element": {"Mn 3d": 0.21, "Po 6p": 0.56, "O 2p": 0.076}}, "ground_state": {"method": "r²SCAN+U", "program": "our DFT code", "energy_above_hull_meV_per_atom": 52, "magnetic_order": "ferromagnetic", "kind_of_order_is_decided_in_this_method": false}, "notes_on_the_results": {"notes": ["Within 1.5 eV of the Fermi level the density of states, per eV and atom and averaged over about 0.1 eV, is highest (0.65) at the upper end of that range. Unaveraged, it is under 0.002, as in a gap or a very light band, from about −1.57 to −0.77 eV.", "The remaining notes are on the crystal's structure and ground state.", "The crystal's relaxation began in space group P1 with 25 atoms in the primitive cell, and ended within 0.03 Å of the higher symmetry of space group P-1.", "The magnetic order is undecided, since the lowest states are too close to rank with confidence.", "The electrons with a U may settle in several states, and this is the lowest that a search found in this cell.", "The crystal comes out as a metal with its U, which suits insulators: a U favours moments, and an order of charges or orbitals that would open a gap can be missed.", "Spin–orbit coupling takes the ground state's density of states at the Fermi level from 0.15 to 0.09 per eV per atom."]}, "run_times": {"this_property": ["Our DFT code, r²SCAN+U single point with density of states (25 atoms, 175 k-points, 1,200-point k-mesh for the density of states, spin-polarised): 14 min on 16 vCPUs (Intel Xeon)."]}}